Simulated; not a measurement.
{"series": "Crystals in I4/mmm with 2 Ti and 1 X in the primitive cell: Hall coefficients", "what_changes": "the element X, and at times its site or the structure's type", "about": "These values are gathered from the members' own records, and the series may have further members that aren't given here. A pair of members is compared in the methods that have both. The methods disagree on it if two put it in opposite orders, each by more than any stated margin, and it's otherwise too close to tell if one is within that margin. Signs are counted likewise. A percentage is null where the mean size is within the margin. Agreement between methods doesn't show that they're right.", "quantities": [{"quantity": "the mean weak-field Hall coefficient at 295 K, for equal mean free paths, in 1e-10 m³/C", "methods_and_checks": ["Plane-wave PAW DFT, on perfect crystals at zero pressure, some of which may really be disordered, or stable only at another pressure or temperature. The main method is r²SCAN. Every method takes the main one's 0 K lattice. The transport is semiclassical, and the scattering isn't calculated: all states are assumed to have equal paths. The mean is a third of the Hall tensor's trace, and is negative for electrons. Our Hall coefficients missed their lab check, which was fixed beforehand for equal paths. In 15 nonmagnetic compounds at room temperature, two of them silicides and none an aluminide, the main method's differed from the measured ones by a median 59%, with one sign wrong, and 5 of 14 elements' signs were wrong too. For equal times the compounds' differed by 57%, with no sign wrong. With the phonons' own scattering they differed by 39%, with no sign wrong, in the 14 that gave a value. Most of the measurements are of films or were read off figures, and three doubtful ones were left out. Other studies of three of our worst misses, which we looked for only afterwards, differ from those used by up to tenfold and lie nearer to ours, so these figures may overstate our errors up to twofold."], "members": [{"member": "Ti2Cu (I4/mmm)", "note": "In HSE06 the program warned of a possible lower state, with a gap or unpaired spins, though true metals can get that warning too. None was searched for.", "r²SCAN": 4.09, "PBEsol": 1.52, "LAK": 4.64, "HSE06": 4.64}, {"member": "Ti2Zn (I4/mmm)", "note": "In HSE06 the program warned of a possible lower state, with a gap or unpaired spins, though true metals can get that warning too. None was searched for.", "r²SCAN": -0.879, "PBEsol": -0.97, "LAK": -0.675, "HSE06": -0.591}, {"member": "Ti2Rh (I4/mmm)", "r²SCAN": 0.777, "PBEsol": 0.759, "LAK": 0.805, "HSE06": 0.766, "r²SCAN with spin–orbit coupling": 0.774}, {"member": "Ti2Pd (I4/mmm)", "note": "In HSE06 the program warned of a possible lower state, with a gap or unpaired spins, though true metals can get that warning too. None was searched for. In r²SCAN its bands' parts of the mean Hall coefficient for equal paths nearly cancel, so unequal scattering could change even its sign.", "r²SCAN": 0.316, "PBEsol": 0.205, "LAK": 0.385, "HSE06": 0.57, "r²SCAN with spin–orbit coupling": 0.326}, {"member": "Ti2Ag (I4/mmm)", "r²SCAN": 1.25, "PBEsol": 1.03, "LAK": 1.21, "HSE06": 1.45, "r²SCAN with spin–orbit coupling": 1.27}, {"member": "Ti2Cd (I4/mmm)", "note": "In HSE06 the program warned of a possible lower state, with a gap or unpaired spins, though true metals can get that warning too. None was searched for. For a field along at least one axis, the Hall coefficient's sign depends on the scattering.", "r²SCAN": 3.06, "PBEsol": 2.72, "LAK": 3.77, "HSE06": 4.53, "r²SCAN with spin–orbit coupling": 3.05}], "agreement": {"margin": 0.05, "all methods": {"on_each_member's_sign": {"agree": 6, "disagree": 0}, "on_each_pair's_order": {"agree": 14, "disagree": 1}}, "PBEsol against r²SCAN": {"on_each_member's_sign": {"agree": 6, "disagree": 0}, "on_each_pair's_order": {"agree": 14, "disagree": 1}, "mean_difference": -0.558, "mean_absolute_difference_as_percent_of_the_mean_size": 32.3, "mean_absolute_difference_in_changes_between_members_as_percent_of_their_mean_size": 40.6}, "LAK against r²SCAN": {"on_each_member's_sign": {"agree": 6, "disagree": 0}, "on_each_pair's_order": {"agree": 15, "disagree": 0}, "mean_difference": 0.253, "mean_absolute_difference_as_percent_of_the_mean_size": 15.4, "mean_absolute_difference_in_changes_between_members_as_percent_of_their_mean_size": 16.2}, "HSE06 against r²SCAN": {"on_each_member's_sign": {"agree": 6, "disagree": 0}, "on_each_pair's_order": {"agree": 15, "disagree": 0}, "mean_difference": 0.458, "mean_absolute_difference_as_percent_of_the_mean_size": 26.7, "mean_absolute_difference_in_changes_between_members_as_percent_of_their_mean_size": 25.3}, "r²SCAN with spin–orbit coupling against r²SCAN": {"on_each_member's_sign": {"agree": 4, "disagree": 0}, "on_each_pair's_order": {"agree": 6, "disagree": 0}, "mean_difference": 0.00425, "mean_absolute_difference_as_percent_of_the_mean_size": 0.8, "mean_absolute_difference_in_changes_between_members_as_percent_of_their_mean_size": 1.2}}}, {"quantity": "the mean weak-field Hall coefficient at 295 K, for equal relaxation times, in 1e-10 m³/C", "methods_and_checks": ["Plane-wave PAW DFT, on perfect crystals at zero pressure, some of which may really be disordered, or stable only at another pressure or temperature. The main method is r²SCAN. Every method takes the main one's 0 K lattice. The transport is semiclassical, and the scattering isn't calculated: all states are assumed to have equal times. The mean is a third of the Hall tensor's trace, and is negative for electrons. Our Hall coefficients missed their lab check, which was fixed beforehand for equal paths. In 15 nonmagnetic compounds at room temperature, two of them silicides and none an aluminide, the main method's differed from the measured ones by a median 59%, with one sign wrong, and 5 of 14 elements' signs were wrong too. For equal times the compounds' differed by 57%, with no sign wrong. With the phonons' own scattering they differed by 39%, with no sign wrong, in the 14 that gave a value. Most of the measurements are of films or were read off figures, and three doubtful ones were left out. Other studies of three of our worst misses, which we looked for only afterwards, differ from those used by up to tenfold and lie nearer to ours, so these figures may overstate our errors up to twofold."], "members": [{"member": "Ti2Cu (I4/mmm)", "note": "In HSE06 the program warned of a possible lower state, with a gap or unpaired spins, though true metals can get that warning too. None was searched for.", "r²SCAN": 4.83, "PBEsol": 4.18, "LAK": 4.97, "HSE06": 4.93}, {"member": "Ti2Zn (I4/mmm)", "note": "In HSE06 the program warned of a possible lower state, with a gap or unpaired spins, though true metals can get that warning too. None was searched for.", "r²SCAN": -0.902, "PBEsol": -0.896, "LAK": -0.873, "HSE06": -0.968}, {"member": "Ti2Rh (I4/mmm)", "r²SCAN": 1.08, "PBEsol": 1.19, "LAK": 0.941, "HSE06": 1.03, "r²SCAN with spin–orbit coupling": 1.07}, {"member": "Ti2Pd (I4/mmm)", "note": "In HSE06 the program warned of a possible lower state, with a gap or unpaired spins, though true metals can get that warning too. None was searched for. In r²SCAN its bands' parts of the mean Hall coefficient for equal paths nearly cancel, so unequal scattering could change even its sign.", "r²SCAN": 0.212, "PBEsol": 0.053, "LAK": 0.35, "HSE06": 0.517, "r²SCAN with spin–orbit coupling": 0.232}, {"member": "Ti2Ag (I4/mmm)", "r²SCAN": 2.39, "PBEsol": 2.2, "LAK": 2.29, "HSE06": 2.27, "r²SCAN with spin–orbit coupling": 2.4}, {"member": "Ti2Cd (I4/mmm)", "note": "In HSE06 the program warned of a possible lower state, with a gap or unpaired spins, though true metals can get that warning too. None was searched for. For a field along at least one axis, the Hall coefficient's sign depends on the scattering.", "r²SCAN": 6.36, "PBEsol": 5.81, "LAK": 8.11, "HSE06": 9.55, "r²SCAN with spin–orbit coupling": 6.44}], "agreement": {"margin": 0.05, "all methods": {"on_each_member's_sign": {"agree": 6, "disagree": 0}, "on_each_pair's_order": {"agree": 15, "disagree": 0}}, "PBEsol against r²SCAN": {"on_each_member's_sign": {"agree": 6, "disagree": 0}, "on_each_pair's_order": {"agree": 15, "disagree": 0}, "mean_difference": -0.239, "mean_absolute_difference_as_percent_of_the_mean_size": 10.6, "mean_absolute_difference_in_changes_between_members_as_percent_of_their_mean_size": 10.7}, "LAK against r²SCAN": {"on_each_member's_sign": {"agree": 6, "disagree": 0}, "on_each_pair's_order": {"agree": 15, "disagree": 0}, "mean_difference": 0.303, "mean_absolute_difference_as_percent_of_the_mean_size": 14.6, "mean_absolute_difference_in_changes_between_members_as_percent_of_their_mean_size": 20.0}, "HSE06 against r²SCAN": {"on_each_member's_sign": {"agree": 6, "disagree": 0}, "on_each_pair's_order": {"agree": 15, "disagree": 0}, "mean_difference": 0.56, "mean_absolute_difference_as_percent_of_the_mean_size": 24.3, "mean_absolute_difference_in_changes_between_members_as_percent_of_their_mean_size": 34.6}, "r²SCAN with spin–orbit coupling against r²SCAN": {"on_each_member's_sign": {"agree": 4, "disagree": 0}, "on_each_pair's_order": {"agree": 6, "disagree": 0}, "mean_difference": 0.025, "mean_absolute_difference_as_percent_of_the_mean_size": 1.2, "mean_absolute_difference_in_changes_between_members_as_percent_of_their_mean_size": 1.4}}}, {"quantity": "the mean weak-field Hall coefficient at 295 K, for the phonons' own scattering, in 1e-10 m³/C", "methods_and_checks": ["Plane-wave PAW DFT, on perfect crystals at zero pressure, some of which may really be disordered, or stable only at another pressure or temperature. The main method is r²SCAN. The linearised Boltzmann equation was solved at 295 K, at each functional's own 0 K lattice and without spin–orbit coupling, with harmonic phonons and their couplings from density-functional perturbation theory. It leaves out thermal expansion, anharmonicity, defects and all other scattering. The mean is a third of the Hall tensor's trace, and is negative for electrons. Our Hall coefficients missed their lab check, which was fixed beforehand for equal paths. In 15 nonmagnetic compounds at room temperature, two of them silicides and none an aluminide, the main method's differed from the measured ones by a median 59%, with one sign wrong, and 5 of 14 elements' signs were wrong too. For equal times the compounds' differed by 57%, with no sign wrong. With the phonons' own scattering they differed by 39%, with no sign wrong, in the 14 that gave a value. Most of the measurements are of films or were read off figures, and three doubtful ones were left out. Other studies of three of our worst misses, which we looked for only afterwards, differ from those used by up to tenfold and lie nearer to ours, so these figures may overstate our errors up to twofold."], "members": [{"member": "Ti2Cu (I4/mmm)", "note": "In HSE06 the program warned of a possible lower state, with a gap or unpaired spins, though true metals can get that warning too. None was searched for.", "r²SCAN": 5.85, "PBEsol": 4.38, "RPBE": 5.29}, {"member": "Ti2Zn (I4/mmm)", "note": "In HSE06 the program warned of a possible lower state, with a gap or unpaired spins, though true metals can get that warning too. None was searched for.", "r²SCAN": -1.15, "PBEsol": -1.02, "RPBE": -0.87}, {"member": "Ti2Rh (I4/mmm)", "r²SCAN": 1.12, "PBEsol": 1.46, "RPBE": 1.53}, {"member": "Ti2Pd (I4/mmm)", "note": "In HSE06 the program warned of a possible lower state, with a gap or unpaired spins, though true metals can get that warning too. None was searched for.", "r²SCAN": 0.404, "PBEsol": 0.307, "RPBE": 0.267}, {"member": "Ti2Ag (I4/mmm)", "r²SCAN": 2.57, "PBEsol": 1.85, "RPBE": 1.97}, {"member": "Ti2Cd (I4/mmm)", "note": "In HSE06 the program warned of a possible lower state, with a gap or unpaired spins, though true metals can get that warning too. None was searched for.", "r²SCAN": 8.3, "PBEsol": 7.31, "RPBE": 9.72}], "agreement": {"margin": 0.05, "all methods": {"on_each_member's_sign": {"agree": 6, "disagree": 0}, "on_each_pair's_order": {"agree": 15, "disagree": 0}}, "PBEsol against r²SCAN": {"on_each_member's_sign": {"agree": 6, "disagree": 0}, "on_each_pair's_order": {"agree": 15, "disagree": 0}, "mean_difference": -0.468, "mean_absolute_difference_as_percent_of_the_mean_size": 19.3, "mean_absolute_difference_in_changes_between_members_as_percent_of_their_mean_size": 20.0}, "RPBE against r²SCAN": {"on_each_member's_sign": {"agree": 6, "disagree": 0}, "on_each_pair's_order": {"agree": 15, "disagree": 0}, "mean_difference": 0.136, "mean_absolute_difference_as_percent_of_the_mean_size": 17.6, "mean_absolute_difference_in_changes_between_members_as_percent_of_their_mean_size": 20.6}}}, {"quantity": "the transverse magnetoresistance at 295 K, in 10 T and for a path of 10 nm, in %", "methods_and_checks": ["Plane-wave PAW DFT, on perfect crystals at zero pressure, some of which may really be disordered, or stable only at another pressure or temperature. The main method is r²SCAN. Every method takes the main one's 0 K lattice. The transport is semiclassical, and the scattering isn't calculated: all states are assumed to have equal paths. It's a mean over three axes at right angles, and has no lab check."], "members": [{"member": "Ti2Cu (I4/mmm)", "note": "In HSE06 the program warned of a possible lower state, with a gap or unpaired spins, though true metals can get that warning too. None was searched for.", "r²SCAN": 0.7, "PBEsol": 0.83, "LAK": 0.58, "HSE06": 0.57}, {"member": "Ti2Zn (I4/mmm)", "note": "In HSE06 the program warned of a possible lower state, with a gap or unpaired spins, though true metals can get that warning too. None was searched for.", "r²SCAN": 0.49, "PBEsol": 0.47, "LAK": 0.54, "HSE06": 0.56}, {"member": "Ti2Rh (I4/mmm)", "r²SCAN": 0.44, "PBEsol": 0.45, "LAK": 0.43, "HSE06": 0.42, "r²SCAN with spin–orbit coupling": 0.44}, {"member": "Ti2Pd (I4/mmm)", "note": "In HSE06 the program warned of a possible lower state, with a gap or unpaired spins, though true metals can get that warning too. None was searched for.", "r²SCAN": 0.5, "PBEsol": 0.51, "LAK": 0.52, "HSE06": 0.55, "r²SCAN with spin–orbit coupling": 0.48}, {"member": "Ti2Ag (I4/mmm)", "r²SCAN": 0.3, "PBEsol": 0.35, "LAK": 0.27, "HSE06": 0.24, "r²SCAN with spin–orbit coupling": 0.29}, {"member": "Ti2Cd (I4/mmm)", "note": "In HSE06 the program warned of a possible lower state, with a gap or unpaired spins, though true metals can get that warning too. None was searched for.", "r²SCAN": 1.4, "PBEsol": 1.4, "LAK": 1.6, "HSE06": 1.9, "r²SCAN with spin–orbit coupling": 1.4}], "agreement": {"margin": 0.01, "all methods": {"on_each_member's_sign": {"agree": 6, "disagree": 0}, "on_each_pair's_order": {"agree": 13, "disagree": 1, "too_close_to_tell": 1}}, "PBEsol against r²SCAN": {"on_each_member's_sign": {"agree": 6, "disagree": 0}, "on_each_pair's_order": {"agree": 14, "disagree": 0, "too_close_to_tell": 1}, "mean_difference": 0.03, "mean_absolute_difference_as_percent_of_the_mean_size": 5.7, "mean_absolute_difference_in_changes_between_members_as_percent_of_their_mean_size": 14.3}, "LAK against r²SCAN": {"on_each_member's_sign": {"agree": 6, "disagree": 0}, "on_each_pair's_order": {"agree": 14, "disagree": 0, "too_close_to_tell": 1}, "mean_difference": 0.0183, "mean_absolute_difference_as_percent_of_the_mean_size": 11.2, "mean_absolute_difference_in_changes_between_members_as_percent_of_their_mean_size": 29.7}, "HSE06 against r²SCAN": {"on_each_member's_sign": {"agree": 6, "disagree": 0}, "on_each_pair's_order": {"agree": 13, "disagree": 0, "too_close_to_tell": 2}, "mean_difference": 0.0683, "mean_absolute_difference_as_percent_of_the_mean_size": 21.7, "mean_absolute_difference_in_changes_between_members_as_percent_of_their_mean_size": 57.4}, "r²SCAN with spin–orbit coupling against r²SCAN": {"on_each_member's_sign": {"agree": 4, "disagree": 0}, "on_each_pair's_order": {"agree": 6, "disagree": 0}, "mean_difference": -0.0075, "mean_absolute_difference_as_percent_of_the_mean_size": 1.1, "mean_absolute_difference_in_changes_between_members_as_percent_of_their_mean_size": 2.1}}}]}